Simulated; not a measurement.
{"formula": "Sc2NbGa3", "space_group": "Cmmm", "property": "electric field gradients and quadrupole couplings", "method": {"name": "r²SCAN", "program": "dft", "known_error": "In our tests on 74 crystals, none a known magnet or with a U, 83 quadrupole couplings lay typically 10% from the measured ones, but small ones can be far off, and in four salts with nearly degenerate d orbitals Fe's Mössbauer splittings were mostly 1.6 to 3 times too large."}, "notes": ["The gradients are for atoms at rest. Vzz is the tensor's principal value of largest size. A coupling is the size of eQVzz/h, for the isotope's tabulated quadrupole moment Q (Stone, IAEA, INDC(NDS)-0833, 2021). A site's number counts its element's sites in the structure's order.", "The gradients are those of the magnetic state, whose order, uneven filling of the orbitals or slight distortion can give a site a gradient or an asymmetry that the structure's symmetry forbids. Where it makes a site's atoms differ, the largest is given. An NQR line leaves out the hyperfine field of that order, which would split it."], "caution": "Some of these results are doubtful; see the notes after them.", "values": {"sites": {"Sc": {"Vzz_1e21_V_per_m2": -0.86, "asymmetry": 0.54, "isotope": "45Sc", "quadrupole_coupling_size_MHz": 4.6, "highest_NQR_line_MHz": 0.955}, "Nb": {"Vzz_1e21_V_per_m2": 4.55, "asymmetry": 0.98, "isotope": "93Nb", "quadrupole_coupling_size_MHz": 35.2, "highest_NQR_line_MHz": 5.39}, "Ga1": {"Vzz_1e21_V_per_m2": -8.54, "asymmetry": 0.21, "Vzz_axis": "along c", "isotope": "69Ga", "quadrupole_coupling_size_MHz": 35.3, "highest_NQR_line_MHz": 17.8}, "Ga2": {"Vzz_1e21_V_per_m2": -8.68, "asymmetry": 0.14, "Vzz_axis": "along c", "isotope": "69Ga", "quadrupole_coupling_size_MHz": 35.9, "highest_NQR_line_MHz": 18.0}}}, "structure": {"cell": {"a": 4.204, "b": 12.568, "c": 3.991}, "sites": [["Sc", "4i", 0, 0.3352, 0], ["Nb", "2a", 0, 0, 0], ["Ga", "2c", 0.5, 0, 0.5], ["Ga", "4j", 0, 0.1621, 0.5]], "relaxed_in": "r²SCAN", "starting_structure": "a calculated one from the Alexandria database"}, "ground_state": {"method": "r²SCAN", "program": "dft", "energy_above_hull_meV_per_atom": 122, "magnetic_order": "antiferromagnetic"}, "notes_on_the_results": {"notes": ["By Löwdin's projections, Ga1's p orbital along the axis of Vzz holds 0.93 electrons, and the two across it 0.72 each on average; Ga2's p orbital along the axis of Vzz holds 0.97 electrons, and the two across it 0.74 each on average. These counts move charge from anions to cations, so they compare only between sites with like neighbours, and to about 0.03 electron. In our tests such counts followed large changes of a gradient, but not always those of about 10%.", "At Sc and Nb, a coarser mesh of k-points may change the gradient by up to a quarter, or by 0.04 × 10²¹ V/m² where it is small.", "Where the asymmetry is near 1, Vzz's sign and axis say little.", "The remaining notes are on the crystal's structure and ground state.", "Only some starts reach its moments, and DFT often gives such a metal moments that the real one lacks, so this one's may not be real."]}, "run_times": {"this_property": ["r²SCAN single point with electric field gradients, 2 runs (12 atoms, spin-polarised): 64 s (432 k-points) and 1.9 min (864 k-points) on 16 vCPUs (Intel Xeon).", "r²SCAN single point (12 atoms, 432 k-points, spin-polarised): 27 s on 16 vCPUs (AMD EPYC).", "Together these used 55 vCPU-minutes."]}}